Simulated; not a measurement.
{"series": "CHCHCCHCHCHC*, on the clean faces of conductors", "what_changes": "the face", "about": "These values are gathered from the members' own records, and the series may have further members that aren't given here. A pair of members is compared in the methods that have both. The methods disagree on it if two put it in opposite orders, each by more than any stated margin, and it's otherwise too close to tell if one is within that margin. Signs are counted likewise. A percentage is null where the mean size is within the margin. Agreement between methods doesn't show that they're right.", "quantities": [{"quantity": "the energy of 7 CH4(g) → CHCHCCHCHCHC* + 11.5 H2(g), in eV", "methods_and_checks": ["Plane-wave PAW DFT. rev-vdW-DF2 made the structures and vibrations, from starts that learned potentials proposed, and r²SCAN+rVV10, optB88-vdW and RPBE are single points on those structures. optB88-vdW is close kin to rev-vdW-DF2, so their agreement shows little, and RPBE has no dispersion, so it binds large fragments too weakly. A star marks what is adsorbed. Each fragment is alone in its cell on a clean face, where a film that grows is crowded and rough. Energies are electronic, with no zero-point energy unless they say so. Against 9 binding energies of H, O and small molecules on Ru, Rh and Ir, derived from measurements, the mean absolute error was 0.33 eV (29% of the mean size) in rev-vdW-DF2, 0.49 (43%) in r²SCAN+rVV10, 0.33 (29%) in optB88-vdW and 0.29 (25%) in RPBE. In rev-vdW-DF2, all of them were too strong. RPBE's error is mostly that of NH₃ and two alkanes, which it binds too weakly or not at all. In rev-vdW-DF2, 7 differences between them of over 0.2 eV (0.61 on average) were 25% off, and 100% had the right sign. So rev-vdW-DF2 missed our pass mark (0.2 eV and 25%, with differences under 50% off and 85% right in sign). Trends between faces are barely tested. No measured case had a halogen, a precursor or a large ligand, or was on Mo or a compound."], "members": [{"member": "NiSi(010)", "note": "It moves an atom of the slab by 1.06 Å, so it doesn't simply lie on the face as that was cut.", "rev-vdW-DF2": 6.48, "r²SCAN+rVV10": 7.15, "optB88-vdW": 6.49, "RPBE": 8.87}, {"member": "Pt(111)", "rev-vdW-DF2": 6.77, "r²SCAN+rVV10": 7.15, "optB88-vdW": 7.05, "RPBE": 9.57}, {"member": "Rh(100)", "rev-vdW-DF2": 5.71, "r²SCAN+rVV10": 6.28, "optB88-vdW": 5.92, "RPBE": 8.4}, {"member": "Rh(111)", "rev-vdW-DF2": 6.17, "r²SCAN+rVV10": 6.79, "optB88-vdW": 6.38, "RPBE": 8.87}], "agreement": {"margin": 0.05, "all methods but RPBE": {"on_each_member's_sign": {"agree": 4, "disagree": 0}, "on_each_pair's_order": {"agree": 5, "disagree": 0, "too_close_to_tell": 1}}, "all methods": {"on_each_member's_sign": {"agree": 4, "disagree": 0}, "on_each_pair's_order": {"agree": 4, "disagree": 0, "too_close_to_tell": 2}}, "r²SCAN+rVV10 against rev-vdW-DF2": {"on_each_member's_sign": {"agree": 4, "disagree": 0}, "on_each_pair's_order": {"agree": 5, "disagree": 0, "too_close_to_tell": 1}, "mean_difference": 0.56, "mean_absolute_difference_as_percent_of_the_mean_size": 8.9, "mean_absolute_difference_in_changes_between_members_as_percent_of_their_mean_size": 26.4}, "optB88-vdW against rev-vdW-DF2": {"on_each_member's_sign": {"agree": 4, "disagree": 0}, "on_each_pair's_order": {"agree": 6, "disagree": 0}, "mean_difference": 0.177, "mean_absolute_difference_as_percent_of_the_mean_size": 2.8, "mean_absolute_difference_in_changes_between_members_as_percent_of_their_mean_size": 23.2}, "RPBE against rev-vdW-DF2": {"on_each_member's_sign": {"agree": 4, "disagree": 0}, "on_each_pair's_order": {"agree": 5, "disagree": 0, "too_close_to_tell": 1}, "mean_difference": 2.64, "mean_absolute_difference_as_percent_of_the_mean_size": 42.1, "mean_absolute_difference_in_changes_between_members_as_percent_of_their_mean_size": 35.5}}}]}